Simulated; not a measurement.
{"formula": "(ClO2)SbF6", "space_group": "P2/c", "property": "band gap under pressure", "method": {"name": "r²SCAN+rVV10, from cells of slightly less and more volume with the shape and atoms relaxed, at 0 K", "program": "dft", "known_error": "In our tests of r²SCAN on nine mostly stiff crystals without moments, the gap's dE/d ln V was on average 1.0 eV from the measured one and its dE/dP 7 meV per GPa, though a soft crystal's error per GPa can be many times that."}, "notes": ["Its molecules, chains or layers are only weakly bound to one another, so the modulus, and any slope per GPa, is rough.", "The slopes leave out spin–orbit coupling, which can change them.", "The remaining notes are on the crystal's structure and ground state.", "In a crystal of molecules, the gap in r²SCAN+rVV10 was typically 35 to 45% narrower than by G₀W₀ in our tests."], "caution": "Some of these results are doubtful; see the notes after them.", "values": {"gap_slope_with_pressure_meV_per_GPa": null, "gap_slope_with_log_volume_eV": null, "least_direct_gap_slope_with_log_volume_eV": null, "hydrostatic_bulk_modulus_GPa": 18.6}, "structure": {"cell": {"a": 7.002, "b": 5.662, "c": 10.148, "beta": 136.21}, "sites": [["Sb", "2e", 0, 0.0104, 0.25], ["Cl", "2f", 0.5, 0.6258, 0.25], ["O", "4g", 0.2987, 0.4967, 0.0793], ["F", "4g", 0.2209, 0.2395, 0.7877], ["F", "4g", 0.2306, 0.2402, 0.289], ["F", "4g", 0.2237, 0.0044, 0.5136]], "relaxed_in": "r²SCAN+rVV10", "starting_structure": "a measured one from the Crystallography Open Database"}, "ground_state": {"method": "r²SCAN+rVV10", "program": "dft", "energy_above_hull_meV_per_atom": 0, "band_gap_eV": 2.7, "band_gap_with_spin_orbit_eV": 2.7, "magnetic_order": "none"}, "notes_on_the_results": {"notes": ["With 2% less and more volume (steps of 0.02 in ln V), and the shape and atoms relaxed, the pressure changes by +0.41 and −0.34 GPa, which is a bulk modulus of 18.6 GPa. Each 1% of volume changes a by 0.20%, b by 0.20% and c by 0.34%, and the angles too.", "The r²SCAN+rVV10 gap changes by −11 meV when squeezed and by −8 meV when stretched. Those make no single slope. The squeezed side alone gives a dE/d ln V of 0.56 eV and the stretched side −0.41, and neither counts as a result.", "The least direct gap changes by −8 meV when squeezed and by −19 meV when stretched. Those make no single slope. The squeezed side alone gives a dE/d ln V of 0.40 eV and the stretched side −0.96, and neither counts as a result.", "The remaining notes are on the crystal's structure and ground state.", "Its volume ends 6% smaller than in the measured structure from which it began. The calculation leaves out thermal and zero-point expansion."]}, "run_times": {"this_property": ["r²SCAN+rVV10 relaxation in a fixed cell, 9 runs (20 atoms, 128 k-points): from 11 s (1 step) to 41 s (5 steps) on 16 vCPUs (Intel Xeon), summing to 3.9 min.", "r²SCAN+rVV10 single point with band energies, 3 runs (20 atoms, 36 k-points, bands at 80 k-points): 10 to 13 s each on 16 vCPUs (Intel Xeon), summing to 34 s.", "Together these used 71 vCPU-minutes."]}}